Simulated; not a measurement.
{"series": "Ions by the loss of F from SeFₙ, in the gas", "what_changes": "the number of F ligands, n", "about": "These values are gathered from the members' own records, and the series may have further members that aren't given here. A pair of members is compared in the methods that have both. The methods disagree on it if two put it in opposite orders, each by more than any stated margin, and it's otherwise too close to tell if one is within that margin. Signs are counted likewise. A percentage is null where the mean size is within the margin. Agreement between methods doesn't show that they're right.", "quantities": [{"quantity": "the threshold at 0 K of dissociative attachment, with the electron on what is lost, in eV", "methods_and_checks": ["A threshold is the least energy that an electron has to bring for the parts at rest, with no barrier or resonance calculated, and a negative one means that the step gives out energy. Single points in PySCF, in a triple-zeta basis with diffuse functions (quadruple zeta for CCSD(T)), on ωB97X-D3(BJ) structures, with a shared spin–orbit shift and, unless the value is vertical, zero-point energy. A member may never have been made. Each ion has the lowest form that any start reached. Other isomers weren't searched for, and may lie lower. Thresholds of attachment aren't checked against measurements."], "members": [{"member": "e⁻ + SeF → Se + F⁻", "ωB97M-V": 0.1, "PBE0-D3(BJ)": 0.17, "r²SCAN-D4": 0.2, "B2GP-PLYP-D3(BJ)": -0.01, "CCSD(T)": 0.02}, {"member": "e⁻ + SeF2 → SeF + F⁻", "ωB97M-V": 0.2, "PBE0-D3(BJ)": 0.25, "r²SCAN-D4": 0.28, "B2GP-PLYP-D3(BJ)": 0.12, "CCSD(T)": 0.23}, {"member": "e⁻ + SeF3 → SeF2 + F⁻", "ωB97M-V": -0.68, "PBE0-D3(BJ)": -0.47, "r²SCAN-D4": -0.28, "B2GP-PLYP-D3(BJ)": -0.7, "CCSD(T)": -0.75}, {"member": "e⁻ + SeF4 → SeF3 + F⁻", "ωB97M-V": 0.52, "PBE0-D3(BJ)": 0.53, "r²SCAN-D4": 0.58, "B2GP-PLYP-D3(BJ)": 0.44, "CCSD(T)": 0.64}, {"member": "e⁻ + SeF5 → SeF4 + F⁻", "ωB97M-V": -2.12, "PBE0-D3(BJ)": -1.92, "r²SCAN-D4": -1.75, "B2GP-PLYP-D3(BJ)": -2.2, "CCSD(T)": -2.14}, {"member": "e⁻ + SeF6 → SeF5 + F⁻", "ωB97M-V": 0.29, "PBE0-D3(BJ)": 0.26, "r²SCAN-D4": 0.27, "B2GP-PLYP-D3(BJ)": 0.29, "CCSD(T)": 0.62}], "agreement": {"margin": 0.05, "all methods": {"on_each_member's_sign": {"agree": 5, "disagree": 0, "too_close_to_tell": 1}, "on_each_pair's_order": {"agree": 13, "disagree": 0, "too_close_to_tell": 2}}, "PBE0-D3(BJ) against ωB97M-V": {"on_each_member's_sign": {"agree": 6, "disagree": 0}, "on_each_pair's_order": {"agree": 14, "disagree": 0, "too_close_to_tell": 1}, "mean_difference": 0.085, "mean_absolute_difference_as_percent_of_the_mean_size": 14.6, "mean_absolute_difference_in_changes_between_members_as_percent_of_their_mean_size": 11.0}, "r²SCAN-D4 against ωB97M-V": {"on_each_member's_sign": {"agree": 6, "disagree": 0}, "on_each_pair's_order": {"agree": 14, "disagree": 0, "too_close_to_tell": 1}, "mean_difference": 0.165, "mean_absolute_difference_as_percent_of_the_mean_size": 26.3, "mean_absolute_difference_in_changes_between_members_as_percent_of_their_mean_size": 18.8}, "B2GP-PLYP-D3(BJ) against ωB97M-V": {"on_each_member's_sign": {"agree": 5, "disagree": 0, "too_close_to_tell": 1}, "on_each_pair's_order": {"agree": 15, "disagree": 0}, "mean_difference": -0.0617, "mean_absolute_difference_as_percent_of_the_mean_size": 9.5, "mean_absolute_difference_in_changes_between_members_as_percent_of_their_mean_size": 4.5}, "CCSD(T) against ωB97M-V": {"on_each_member's_sign": {"agree": 5, "disagree": 0, "too_close_to_tell": 1}, "on_each_pair's_order": {"agree": 14, "disagree": 0, "too_close_to_tell": 1}, "mean_difference": 0.0517, "mean_absolute_difference_as_percent_of_the_mean_size": 16.6, "mean_absolute_difference_in_changes_between_members_as_percent_of_their_mean_size": 16.5}}}, {"quantity": "the threshold at 0 K of dissociative ionisation, in eV", "methods_and_checks": ["A threshold is the least energy that an electron has to bring for the parts at rest, with no barrier or resonance calculated, and a negative one means that the step gives out energy. Single points in PySCF, in a triple-zeta basis with diffuse functions (quadruple zeta for CCSD(T)), on ωB97X-D3(BJ) structures, with a shared spin–orbit shift and, unless the value is vertical, zero-point energy. A member may never have been made. Each ion has the lowest form that any start reached. Other isomers weren't searched for, and may lie lower. The check that follows covers only the members that are marked as within it. On 16 measured thresholds of dissociative ionisation (of halomethanes, three hydrides and three carbonyls), ωB97M-V is off by a mean of 0.25 eV (2.1%), which passes the limit of 3% that was set beforehand, as do its trends."], "members": [{"member": "e⁻ + SeF → Se⁺ + F + 2 e⁻", "ωB97M-V": 13.15, "PBE0-D3(BJ)": 13.11, "r²SCAN-D4": 13.27, "B2GP-PLYP-D3(BJ)": 12.97, "CCSD(T)": 12.95}, {"member": "e⁻ + SeF2 → SeF⁺ + F + 2 e⁻", "ωB97M-V": 13.34, "PBE0-D3(BJ)": 13.24, "r²SCAN-D4": 13.31, "B2GP-PLYP-D3(BJ)": 13.22, "CCSD(T)": 13.34}, {"member": "e⁻ + SeF3 → SeF2⁺ + F + 2 e⁻", "ωB97M-V": 12.49, "PBE0-D3(BJ)": 12.52, "r²SCAN-D4": 12.69, "B2GP-PLYP-D3(BJ)": 12.46, "CCSD(T)": 12.46}, {"member": "e⁻ + SeF4 → SeF3⁺ + F + 2 e⁻", "ωB97M-V": 12.63, "PBE0-D3(BJ)": 12.61, "r²SCAN-D4": 12.75, "B2GP-PLYP-D3(BJ)": 12.59, "CCSD(T)": 12.63}, {"member": "e⁻ + SeF5 → SeF4⁺ + F + 2 e⁻", "ωB97M-V": 13.61, "PBE0-D3(BJ)": 13.55, "r²SCAN-D4": 13.69, "B2GP-PLYP-D3(BJ)": 13.62, "CCSD(T)": 13.66}, {"member": "e⁻ + SeF6 → SeF5⁺ + F + 2 e⁻", "ωB97M-V": 14.46, "PBE0-D3(BJ)": 14.37, "r²SCAN-D4": 14.49, "B2GP-PLYP-D3(BJ)": 14.44, "CCSD(T)": 14.53}], "agreement": {"margin": 0.05, "all methods": {"on_each_member's_sign": {"agree": 6, "disagree": 0}, "on_each_pair's_order": {"agree": 14, "disagree": 0, "too_close_to_tell": 1}}, "PBE0-D3(BJ) against ωB97M-V": {"on_each_member's_sign": {"agree": 6, "disagree": 0}, "on_each_pair's_order": {"agree": 15, "disagree": 0}, "mean_difference": -0.0467, "mean_absolute_difference_as_percent_of_the_mean_size": 0.4, "mean_absolute_difference_in_changes_between_members_as_percent_of_their_mean_size": 6.8}, "r²SCAN-D4 against ωB97M-V": {"on_each_member's_sign": {"agree": 6, "disagree": 0}, "on_each_pair's_order": {"agree": 14, "disagree": 0, "too_close_to_tell": 1}, "mean_difference": 0.0867, "mean_absolute_difference_as_percent_of_the_mean_size": 0.7, "mean_absolute_difference_in_changes_between_members_as_percent_of_their_mean_size": 11.2}, "B2GP-PLYP-D3(BJ) against ωB97M-V": {"on_each_member's_sign": {"agree": 6, "disagree": 0}, "on_each_pair's_order": {"agree": 15, "disagree": 0}, "mean_difference": -0.0633, "mean_absolute_difference_as_percent_of_the_mean_size": 0.5, "mean_absolute_difference_in_changes_between_members_as_percent_of_their_mean_size": 9.7}, "CCSD(T) against ωB97M-V": {"on_each_member's_sign": {"agree": 6, "disagree": 0}, "on_each_pair's_order": {"agree": 15, "disagree": 0}, "mean_difference": -0.0183, "mean_absolute_difference_as_percent_of_the_mean_size": 0.4, "mean_absolute_difference_in_changes_between_members_as_percent_of_their_mean_size": 12.2}}}, {"quantity": "the threshold at 0 K of dissociative attachment, with the electron on what remains, in eV", "methods_and_checks": ["A threshold is the least energy that an electron has to bring for the parts at rest, with no barrier or resonance calculated, and a negative one means that the step gives out energy. Single points in PySCF, in a triple-zeta basis with diffuse functions (quadruple zeta for CCSD(T)), on ωB97X-D3(BJ) structures, with a shared spin–orbit shift and, unless the value is vertical, zero-point energy. A member may never have been made. Each ion has the lowest form that any start reached. Other isomers weren't searched for, and may lie lower. Thresholds of attachment aren't checked against measurements."], "members": [{"member": "e⁻ + SeF → Se⁻ + F", "ωB97M-V": 1.45, "PBE0-D3(BJ)": 1.39, "r²SCAN-D4": 1.43, "B2GP-PLYP-D3(BJ)": 1.41, "CCSD(T)": 1.41}, {"member": "e⁻ + SeF2 → SeF⁻ + F", "ωB97M-V": 1.33, "PBE0-D3(BJ)": 1.3, "r²SCAN-D4": 1.4, "B2GP-PLYP-D3(BJ)": 1.29, "CCSD(T)": 1.33}, {"member": "e⁻ + SeF3 → SeF2⁻ + F", "ωB97M-V": 0.57, "PBE0-D3(BJ)": 0.6, "r²SCAN-D4": 0.78, "B2GP-PLYP-D3(BJ)": 0.5, "CCSD(T)": 0.57}, {"member": "e⁻ + SeF4 → SeF3⁻ + F", "ωB97M-V": 0.67, "PBE0-D3(BJ)": 0.69, "r²SCAN-D4": 0.9, "B2GP-PLYP-D3(BJ)": 0.62, "CCSD(T)": 0.76}, {"member": "e⁻ + SeF5 → SeF4⁻ + F", "ωB97M-V": -1.05, "PBE0-D3(BJ)": -1.06, "r²SCAN-D4": -0.88, "B2GP-PLYP-D3(BJ)": -1.19, "CCSD(T)": -0.9}, {"member": "e⁻ + SeF6 → SeF5⁻ + F", "note": "ωB97M-V is 0.37 eV from CCSD(T) for this value, so the main value is unsure.", "ωB97M-V": -1.58, "PBE0-D3(BJ)": -1.57, "r²SCAN-D4": -1.44, "B2GP-PLYP-D3(BJ)": -1.59, "CCSD(T)": -1.21}], "agreement": {"margin": 0.05, "all methods": {"on_each_member's_sign": {"agree": 6, "disagree": 0}, "on_each_pair's_order": {"agree": 14, "disagree": 0, "too_close_to_tell": 1}}, "PBE0-D3(BJ) against ωB97M-V": {"on_each_member's_sign": {"agree": 6, "disagree": 0}, "on_each_pair's_order": {"agree": 15, "disagree": 0}, "mean_difference": -0.00667, "mean_absolute_difference_as_percent_of_the_mean_size": 2.4, "mean_absolute_difference_in_changes_between_members_as_percent_of_their_mean_size": 2.8}, "r²SCAN-D4 against ωB97M-V": {"on_each_member's_sign": {"agree": 6, "disagree": 0}, "on_each_pair's_order": {"agree": 14, "disagree": 0, "too_close_to_tell": 1}, "mean_difference": 0.133, "mean_absolute_difference_as_percent_of_the_mean_size": 12.6, "mean_absolute_difference_in_changes_between_members_as_percent_of_their_mean_size": 7.6}, "B2GP-PLYP-D3(BJ) against ωB97M-V": {"on_each_member's_sign": {"agree": 6, "disagree": 0}, "on_each_pair's_order": {"agree": 15, "disagree": 0}, "mean_difference": -0.0583, "mean_absolute_difference_as_percent_of_the_mean_size": 5.3, "mean_absolute_difference_in_changes_between_members_as_percent_of_their_mean_size": 3.3}, "CCSD(T) against ωB97M-V": {"on_each_member's_sign": {"agree": 6, "disagree": 0}, "on_each_pair's_order": {"agree": 15, "disagree": 0}, "mean_difference": 0.095, "mean_absolute_difference_as_percent_of_the_mean_size": 9.8, "mean_absolute_difference_in_changes_between_members_as_percent_of_their_mean_size": 11.6}}}]}